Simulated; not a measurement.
{"formula": "SrNiSn3", "space_group": "I4mm", "property": "dilute substitutional solute", "of": {"solute": "Si"}, "method": {"name": "r²SCAN supercell, relaxed in a fixed cell and corrected for its strain", "program": "dft", "known_error": "In pure non-magnetic metals, plain r²SCAN missed 22 measured heats of solution by 0.13 eV on average and up to 0.5, 32 changes of volume by 0.6 Å³ and up to 3.8, with transition metals' the worst, and 18 bindings with a vacancy by 0.07 eV and up to 0.2, and all three heats at saturation were 0.3 to 0.7 eV too high; no compound was checked."}, "notes": ["One atom of Si took the place of one of Sn or Ni or Sr in a supercell of 50 atoms that repeats every 10.6 Å, and the atoms were relaxed in the fixed cell. Each of four unlike sites was calculated.", "An element's sites are numbered in the order in which the structure lists them.", "The values leave out spin–orbit coupling."], "structure": {"cell": {"a": 4.74, "c": 10.919}, "sites": [["Sr", "2a", 0, 0, 0], ["Ni", "2a", 0, 0, 0.3408], ["Sn", "2a", 0, 0, 0.5688], ["Sn", "4b", 0, 0.5, 0.2499]], "relaxed_in": "r²SCAN", "starting_structure": "a measured one from the Crystallography Open Database"}, "values": {"replaces": "Sn", "site": ["Sn", "2a", 0, 0, 0.5688], "heat_of_solution_from_its_element_eV": 0.23, "chemical_potential_of_the_replaced_atom_for_that_heat_from_its_element_eV": -0.03, "heat_of_solution_at_saturation_eV": 1.01, "change_of_volume_Å3_per_solute_atom": -12.6}, "ground_state": {"method": "r²SCAN", "program": "dft", "energy_above_hull_meV_per_atom": 7, "magnetic_order": "none"}, "notes_on_the_results": {"notes": ["Its heat of solution on Sn1 is 0.23 eV, counted from Si (space group Fd-3m). That is for the growth of the host that favours the solute most, with a chemical potential, counted from the element at 0 K, of −0.03 eV for Sn, in equilibrium with solid NiSn and solid Ni₆Sn₅ from our own calculations. The heat would be 0.38 eV on Sn2, 1.50 eV on Ni and 2.03 eV on Sr, in the growth that favours each. So those differences needn't be site preferences. The Si prefers the site of Sn1 to that of Ni by 1.30 eV where the host is grown poorest in Sn, and the site of Sn1 to that of Ni by 1.24 eV where it is poorest in Ni or Sr. At saturation the heat on Sn1 is 1.01 eV, with chemical potentials, counted from the elements at 0 K, of −0.75 eV for Si and 0.00 eV for Sn, in equilibrium with elemental Sn, solid NiSn and solid Ni₂Si from the Materials Project. The higher the heat at saturation, the less dissolves.", "With the Si on Sn1, relaxing moves the nearest atom, Ni, by 0.26 Å inwards. The Si ends 0.02 Å off the site, and as nearest neighbours has 1 Ni at 2.26 Å. By the cell's stress and the host's bulk modulus, each atom of Si would shrink the crystal by 12.6 Å³, or 52% of a mean atom's volume. For the fixed cell's strain, 0.02 eV has been taken off its energy there. This state has no moments, and no run started with one on the solute.", "On Sn2 the Si would change the volume by −11.8 Å³, and has 2 Ni at 2.31 Å. On Ni it would change the volume by +18.7 Å³, and has 5 Sn at 2.63 to 2.75 Å. On Sr it would change the volume by −2.7 Å³, ends 1.49 Å off the site, and has 2 Ni at 2.56 Å and 3 Sn at 2.68 to 2.91 Å.", "No site between the atoms was calculated. Each cell was relaxed again after the Si had been pushed 0.3 Å off its place, so that no symmetry could hold it. That gained no more than 0.02 eV. A lower form may still have been missed. Zero-point motion and the entropy of vibrations are left out."]}, "run_times": {"this_property": ["Choice of a supercell: 2 s on 16 vCPUs (AMD EPYC).", "r²SCAN single point, 11 runs: from 24 s (5 atoms, 1,500 k-points) to 4.9 min (50 atoms, 150 k-points) on 16 vCPUs (AMD EPYC), summing to 25 min.", "r²SCAN relaxation in a fixed cell, 12 runs (50 atoms, 12 k-points): from 37 s (4 steps) to 90 s (13 steps) on 16 vCPUs (AMD EPYC), summing to 10 min.", "Together these used 9.3 vCPU-hours.", "Its runs, timed or not, include those on the perfect crystal, but not any shared ones behind its elements' energies and its competing phases."]}}